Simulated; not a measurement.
{"formula": "UCu2P2", "space_group": "P-3m1", "property": "plasma frequency and Fermi velocity", "method": {"name": "r²SCAN", "program": "The DFT code and BoltzTraP2 26.3.1", "known_error": "In our tests on 28 metals, its plasma frequencies missed the measured ones by 13% in the median and were mostly too high, most of all in the magnets Fe and FeSn, at 1.7 and 2.6 times the measured."}, "notes": ["BoltzTraP2 interpolated the bands from 423 irreducible k-points. The sums over the Fermi surface are at 300 K, without spin–orbit coupling. The plasma frequency is Drude's, unscreened. All electrons are taken to have one mean free path λ, which isn't calculated. Correlations that make electrons heavier are left out.", "In reality an actinide's 5f bands are much changed by spin–orbit coupling and by correlation, which are left out, so these figures are only a rough guide wherever those bands reach the Fermi level.", "These are the figures of the magnetic order that is given, and can change much with that order.", "The remaining notes are on the crystal's structure and ground state.", "A partly filled 5f shell has several states in r²SCAN, and a calculation can end in one that is up to 0.1 eV per atom above the lowest, with another gap and another ranking of the magnetic orders. In our tests, r²SCAN's volumes for metals with moments on uranium ran from 4% too small to 7% too large.", "DFT can miss strong correlation in the 5f bands of uranium, so the real states at the Fermi level may be quite different.", "r²SCAN can give a metal moments that are too large, or that the real one lacks, and can choose the wrong order."], "caution": "The crystal's structure or ground state is in some doubt; see the notes after the results.", "values": {"plasma_frequency_eV": 1.98, "rms_fermi_velocity_1e5_m_per_s": 3.01, "resistivity_times_mean_free_path_1e-16_ohm_m2": 38.3, "lowest_plasma_frequency_eV": 0.31, "highest_plasma_frequency_eV": 2.42, "resistivity_times_mean_free_path_along_best_axis_1e-16_ohm_m2": 25.7, "resistivity_times_mean_free_path_along_worst_axis_1e-16_ohm_m2": null}, "structure": {"cell": {"a": 3.893, "c": 6.428}, "sites": [["U", "1a", 0, 0, 0], ["Cu", "2d", "1/3", "2/3", 0.3714], ["P", "2d", "1/3", "2/3", 0.7396]], "relaxed_in": "r²SCAN", "starting_structure": "a calculated one from the Materials Project"}, "ground_state": {"method": "r²SCAN", "program": "dft", "energy_above_hull_meV_per_atom": 0, "magnetic_order": "antiferromagnetic"}, "notes_on_the_results": {"notes": ["The plasma frequency is 2.42 eV in the ab plane and 0.31 along c, with a root mean square of 1.98. On their own k-mesh, these sums have 0.28 states per eV and atom at the Fermi level.", "The resistivity times λ is 25.7 × 10⁻¹⁶ Ω m² in the ab plane and 1400 along c, with a harmonic mean of 38.3. A product of over 999 isn't given as a value, since it is only rough, and the k-mesh's noise can make it far too low.", "The remaining notes are on the crystal's structure and ground state.", "The ground state's moments on uranium are the spins alone, without the orbital moments that spin–orbit coupling brings. The real moments on uranium, and their order, may be quite different, and in many such metals they vanish."]}, "run_times": {"this_property": ["r²SCAN single point with band energies, 5 runs (10 atoms, 676 k-points, spin-polarised): from 27 s (bands at 69 k-points) to 43 s (bands at 423 k-points) on 16 vCPUs (AMD EPYC), summing to 3.1 min.", "BoltzTraP2, band interpolation and Boltzmann transport, 3 runs (10 atoms, 10 bands): from 5 s (69 irreducible k-points) to 6 s (423 irreducible k-points) on 4 vCPUs (AMD EPYC), summing to 16 s.", "Together these used 51 vCPU-minutes."]}}